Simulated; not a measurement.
{"formula": "MgCdSi2As4", "space_group": "I-4", "property": "point defect", "of": {"defect": "Mg vacancy"}, "method": {"name": "HSE06 supercell at one k-point, with the atoms held where r²SCAN left them after a search in PBEsol, and corrected for its size", "program": "VASP 6.6.1, with our DFT code for the band gap and the permittivities, and pydefect 0.10.1 for the correction", "known_error": "This sort of defect wasn't checked systematically, but donors' levels deeper than 0.1 eV were 0.3 eV from measured ones on average, and anion vacancies' 0.5 eV; it binds localised holes less deeply than our study in r²SCAN, by up to 2 eV in the widest gaps."}, "notes": ["Charges from +2 to −2 were calculated, in a supercell of 48 atoms whose images lie 10.8 Å apart. There, at one mean-value k-point, away from Γ, VASP relaxed 20 defect structures with PBEsol, and then, with r²SCAN, the best at each charge that the defect held. A relaxation stops, often at its first step in the second functional, once it is predicted to gain under 4 meV more in the first or 8 meV in the second, and that gain is counted. One that runs out of steps may have up to 50 meV left. The size correction (after Kumagai and Oba) uses a static permittivity of 12.0 to 12.3 by axis.", "VASP then ran HSE06 on six of the defect's structures and on the perfect cell, with the atoms held. Those are the states that were stable in r²SCAN or might become so, and the hybrid hasn't tested any other charge. The valence-band top is the perfect cell's highest level, moved by r²SCAN's step from its k-point to the true top, and the gap of 1.9 eV is HSE06's by our DFT code.", "The remaining notes are on the crystal's structure and ground state.", "The gap in r²SCAN is typically 20 to 30% too narrow, by our tests."], "caution": "Some of these results are doubtful; see the notes after them.", "structure": {"cell": {"a": 5.913, "c": 10.823}, "sites": [["Mg", "2a", 0, 0, 0], ["Cd", "2c", 0, 0.5, 0.25], ["Si", "2b", 0, 0, 0.5], ["Si", "2d", 0, 0.5, 0.75], ["As", "8g", 0.2114, 0.2535, 0.6229]], "relaxed_in": "r²SCAN", "starting_structure": "a calculated one from the Open Quantum Materials Database"}, "values": {"host_band_gap_eV": 1.88, "stable_charges": [0, -1, -2], "further_charges_may_be_stable": true, "transition_levels": [{"charges": "0/-1", "above_valence_band_eV": null, "below_conduction_band_eV": null}, {"charges": "-1/-2", "above_valence_band_eV": 0.65, "below_conduction_band_eV": 1.23}]}, "ground_state": {"method": "r²SCAN", "program": "our DFT code", "energy_above_hull_meV_per_atom": 0, "magnetic_order": "none"}, "notes_on_the_results": {"notes": ["A carrier is widely spread in the hybrid. In so small a cell its exchange with itself and the size correction then make its level too deep, so that isn't settled. In our tests such acceptors came out 0.15 to 0.35 eV deeper than measured.", "A charge of +2 isn't counted, since its last carriers may belong to the host, and stay near the defect only in so small a cell. But it may be a real state of the defect.", "As the Fermi level rises through the gap, the defect's charge seems to go from +2 to 0, then −1, then −2. (+2/0) isn't settled, and came out 0.09 eV above the valence-band top and 1.79 eV below the conduction-band bottom. It takes more than one electron at once (negative U), and there the charge +1 lies 0.41 eV higher. (0/−1) isn't settled, and came out 0.14 eV above the valence-band top and 1.74 eV below the conduction-band bottom. (−1/−2) lies 0.65 eV above the valence-band top and 1.23 eV below the conduction-band bottom.", "Counting from the valence-band top, the study from r²SCAN's energies, in the same gap, has (0/−1) not settled; (−1/−2) at 0.70 eV. That study's energy at a charge of −1 isn't plain r²SCAN's, whose self-interaction tends to spread a carrier. The trapped hole's energy is taken from its orbital, as calculated in the same structure without that carrier.", "At a charge of −2, its 4 nearest As (at first 2.61 Å away) move about 0.25 Å inwards. At a charge of −1, with one unpaired electron and 52% of the atoms' spin on one As, its 4 nearest As (at first 2.61 Å away) move by up to 0.3 Å inwards. At a charge of 0, its 4 nearest As (at first 2.61 Å away) move by up to 0.3 Å inwards. At a charge of +2, one As atom nearby moves 2.5 Å, into the empty site, and then has 3 As at 2.49 to 2.57 Å.", "At a charge of 0 a carrier has a wide orbital, which in so small a cell gains up to 0.12 eV too much by exchange with itself, so it may be bound that much less. With self-interaction taken out, the study in r²SCAN traps a hole 0.70 eV from the valence-band top, at a charge of −1. Methods can differ by half an eV or more on such a carrier, even on one structure.", "At a charge of 0 or above, the vacancy's holes can bond the anions around it in many ways. So further starting structures brought those anions together, or moved one towards the empty site. The most promising new structures, if any, were also relaxed in r²SCAN, and count where it finds them clearly lower. A still lower one isn't ruled out. That near the valence-band top, and at so high a charge, (+2/0) may not lie in the gap at all, given the error of the correction for the cell's size.", "At a charge of +2 it has in effect become As on Mg's site beside a vacancy of As. No barrier to that change was calculated, so a plain vacancy may persist, with other levels. Only the nearest neighbours are listed, so longer bonds may be left out.", "The study in r²SCAN has these doubts, which the hybrid hasn't tested. With the Fermi level at the valence-band top, Si on Mg's site and a distant vacancy of Si together cost 1.2 eV less, so there this vacancy may turn into such a pair."]}, "run_times": {"this_property": ["Our DFT code, r²SCAN single point (8 atoms, 4×4×4 k-mesh): 8 s on 4 vCPUs (Intel Xeon 6975P-C).", "Our DFT code, HSE06 single point with band energies (8 atoms, 4×4×4 k-mesh, bands at 4 k-points): 51 s on 16 vCPUs (Intel Xeon).", "Our DFT code, r²SCAN single point with band energies (8 atoms, 5×5×5 k-mesh, bands at 4 k-points): 10 s on 4 vCPUs (Intel Xeon Platinum 8259CL).", "Our DFT code, r²SCAN DFPT Γ-point phonons, permittivity and Born charges with their ground state (8 atoms, 75 k-points, 7×7×7 k-mesh for the density and further k-points of its own for the field's response): 2.8 min on 4 vCPUs (Intel Xeon 6975P-C).", "pydefect, finite-size charge corrections, 29 runs: 2 to 4 s each on 4 vCPUs, summing to 79 s.", "Its runs, timed or not, include those on the perfect crystal, and the semilocal search for the defect's structures."]}}